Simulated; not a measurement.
{"formula": "Ba8SrAg2", "space_group": "C2/m", "property": "orbital make-up of the electronic states", "method": {"name": "r²SCAN, with Löwdin's projections of the states", "program": "our DFT code", "known_error": "In our tests on 61 crystals, our DFT code and VASP agreed within 0.05 eV on a centre and 1 point on a share nine times in ten, but another choice of orbitals often changes a share by 10 to 60% of itself, and typically moves a centre by 0.1 eV, or by 0.3 for an early metal's d and 0.7 for a metal's p."}, "notes": ["Our DFT code projects the states on free atoms' orbitals, made orthogonal by Löwdin's method, and our own script averages over energy, so counts and shares are approximate.", "A shell's centre is the mean energy of the middle 80% of its filled states, over all its element's atoms, and its marks are the means around their 10% and 90% points. Its count includes its share of the bonds, so a formally empty shell has one too.", "Energies are from the Fermi level, and states are counted down to −12 eV, or −17 for Ba 5p. A shell may have gaps between its marks, so its centre is a mean and needn't be a level. Weight in a distant band can pull a mark far out, and the centre too.", "Densities of states are of both spins, and are converged to about 5%, except beside narrow peaks and in dips. Those at the Fermi level are averaged over about 0.1 eV, so beside a steep edge they take in its tail.", "The rest of the states lies in shells that aren't named, such as most elements' outer s, or in no orbital, as between the atoms. Most metals' empty p shells aren't projected on, so their neighbours' counts and shares take in part of that weight.", "The empty d shells of Ba and Sr are projected on for the shares, and not for the counts.", "The d shells of Ba and Sr are wide enough to take in part of the neighbours' states, so their weight at the Fermi level can be too high.", "These states are calculated without spin–orbit coupling, which would split Ba 5p.", "The remaining notes are on the crystal's structure and ground state.", "r²SCAN can give a metal moments that are too large, or that the real one lacks, and can choose the wrong order."], "structure": {"cell": {"a": 15.101, "b": 10.165, "c": 8.038, "beta": 89.92}, "sites": [["Ba", "4i", 0.1366, 0, 0.5788], ["Ba", "4i", 0.3927, 0, 0.2902], ["Ba", "8j", 0.1525, 0.2838, 0.1924], ["Sr", "2a", 0, 0, 0], ["Ag", "4i", 0.2133, 0, 0.0121]], "relaxed_in": "r²SCAN", "starting_structure": "a calculated one from the Alexandria database"}, "values": {"filled_shells": {"Ba 5p": {"electrons_per_atom": 6.0, "centre_eV": -14.79, "lower_mark_eV": -15.0, "upper_mark_eV": -14.6}, "Ag 4d": {"electrons_per_atom": 9.9, "centre_eV": -5.07, "lower_mark_eV": -5.2, "upper_mark_eV": -5.0}}, "states_at_the_fermi_level_per_eV_per_atom": 1.01, "mean_states_per_eV_per_atom_in_ranges_from_the_fermi_level": {"−1.5 to 0 eV": 0.84, "−0.3 to 0 eV": 1.0, "0 to 0.3 eV": 1.1, "0 to 1.5 eV": 1.58}, "shares_at_the_fermi_level_percent": {"Ba 5d": 69, "Sr 4d": 10, "the rest": 21}, "states_at_the_fermi_level_per_eV_per_atom_of_its_element": {"Ba 5d": 0.96, "Sr 4d": 1.1, "Ag 4d": 0.024}}, "ground_state": {"method": "r²SCAN", "program": "our DFT code", "energy_above_hull_meV_per_atom": 67, "magnetic_order": "ferromagnetic"}, "notes_on_the_results": {"notes": ["Within 1.5 eV of the Fermi level the density of states, per eV and atom and averaged over about 0.1 eV, is highest (1.98) at +0.60 eV. Within 1.5 eV of the Fermi level it is lowest (0.45) at −1.45 eV."]}, "run_times": {"this_property": ["Our DFT code, r²SCAN single point with density of states, 4 runs (11 atoms, 5×5×5 k-mesh, 8×8×8 k-mesh for the density of states, spin-polarised): 13 to 27 min each on 16 vCPUs (AMD EPYC), summing to 76 min.", "Our DFT code, r²SCAN single point with density of states, 2 runs (11 atoms, 7×7×7 k-mesh, 8×8×8 k-mesh for the density of states, spin-polarised): 8.4 to 9.8 min each on 32 vCPUs (AMD EPYC).", "Our DFT code, r²SCAN single point with density of states, with its SCF unconverged, 2 runs (11 atoms, 7×7×7 k-mesh, 8×8×8 k-mesh for the density of states, spin-polarised): 7.9 to 8.4 min each on 16 vCPUs (AMD EPYC).", "Together these used 34 vCPU-hours.", "Of these, the runs added for the analysis of the shells (methods run: r²SCAN) used 18 vCPU-hours.", "Of these, the runs added for the analysis of the Fermi level (methods run: r²SCAN) used 17 vCPU-hours.", "A calculation may also rest on runs that weren't added for it."]}}